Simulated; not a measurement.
{"formula": "YBO2Se", "space_group": "Cmc2_1", "property": "point defect", "of": {"defect": "Y vacancy"}, "method": {"name": "HSE06 supercell at one k-point, with the atoms held where r²SCAN left them after a search in PBEsol, and corrected for its size", "program": "VASP 6.6.1, with our DFT code for the band gap and the permittivities, and pydefect 0.10.1 for the correction", "known_error": "This sort of defect wasn't checked systematically, but donors' levels deeper than 0.1 eV were 0.3 eV from measured ones on average, and anion vacancies' 0.5 eV; it binds localised holes less deeply than our study in r²SCAN, by up to 2 eV in the widest gaps."}, "notes": ["Charges from +3 to −3 were calculated, in a supercell of 50 atoms whose images lie 9.7 Å apart. There, at one mean-value k-point, away from Γ, VASP relaxed 49 defect structures with PBEsol, and then, with r²SCAN, the best at each charge that the defect held. A relaxation stops, often at its first step in the second functional, once it is predicted to gain under 4 meV more in the first or 8 meV in the second, and that gain is counted. One that runs out of steps may have up to 50 meV left. The size correction (after Kumagai and Oba) uses a static permittivity of 6.2 to 11.4 by axis.", "The remaining notes are on the crystal's structure and ground state.", "The gap in r²SCAN is typically 20 to 30% too narrow, by our tests."], "caution": "Some of these results are doubtful; see the notes after them.", "values": {"host_band_gap_eV": 3.28, "stable_charges": [1, -1, -3], "transition_levels": [{"charges": "+1/-1", "above_valence_band_eV": 1.13, "below_conduction_band_eV": 2.15}, {"charges": "-1/-3", "above_valence_band_eV": 1.45, "below_conduction_band_eV": 1.83}]}, "structure": {"cell": {"a": 5.635, "b": 16.49, "c": 4.18}, "sites": [["Y", "4a", 0, 0.1805, 0], ["B", "4a", 0, 0.0403, 0.4118], ["O", "4a", 0, 0.0315, 0.0808], ["O", "4a", 0, 0.116, 0.5155], ["Se", "4a", 0, 0.31, 0.5076]], "relaxed_in": "r²SCAN", "starting_structure": "a calculated one from the Open Quantum Materials Database"}, "ground_state": {"method": "r²SCAN", "program": "our DFT code", "energy_above_hull_meV_per_atom": 0, "magnetic_order": "none"}, "notes_on_the_results": {"notes": ["VASP then ran HSE06 on five of the defect's structures and on the perfect cell, with the atoms held. Those are the states that were stable in r²SCAN or might become so, and the hybrid hasn't tested any other charge. The valence-band top is the perfect cell's highest level, moved by r²SCAN's step from its k-point to the true top, and the gap of 3.3 eV is HSE06's by our DFT code.", "As the Fermi level rises through the gap, the defect's charge goes from +1 to −1, then −3. (+1/−1) lies 1.13 eV above the valence-band top and 2.15 eV below the conduction-band bottom. It takes more than one electron at once (negative U), and there the charge 0 lies 0.54 eV higher. (−1/−3) lies 1.45 eV above the valence-band top and 1.83 eV below the conduction-band bottom. It takes more than one electron at once (negative U), and there the charge −2 lies 0.12 eV higher.", "Counting from the valence-band top, the study from r²SCAN's energies, in the same gap, has (+1/−2) unsettled at 0.94 eV; (−2/−3) at 1.88 eV. That study's energy at a charge of −2 isn't plain r²SCAN's, whose self-interaction tends to spread a carrier. The trapped hole's energy is taken from its orbital, as calculated in the same structure without that carrier.", "At a charge of −3, its 3 nearest O (at first 2.29 to 2.48 Å away) move about 0.1 Å outwards. At a charge of −1, one Se atom nearby moves 1.1 Å away from the site, and then has 1 Se at 2.42 Å, while one other Se atom moves 0.9 Å. At a charge of +1, one Se atom nearby moves 2.4 Å, into the empty site, and then has 2 Se at 2.41 Å and 2 O at 2.81 to 2.89 Å.", "With self-interaction taken out, the study in r²SCAN traps a hole 1.88 eV from the valence-band top, at a charge of −2. Methods can differ by half an eV or more on such a carrier, even on one structure.", "At a charge of +1 at least one starting structure didn't settle, or rearranged the whole cell, and is left out. At a charge of −1 or above, the vacancy's holes can bond the anions around it in many ways. So further starting structures brought those anions together, or moved one towards the empty site. The most promising new structures, if any, were also relaxed in r²SCAN, and count where it finds them clearly lower. A still lower one isn't ruled out.", "At a charge of +1 it has in effect become Se on Y's site beside a vacancy of Se. No barrier to that change was calculated, so a plain vacancy may persist, with other levels. Only the nearest neighbours are listed, so longer bonds may be left out.", "HSE06 often makes so wide a gap too narrow, by a few tenths of an eV or, in the widest, by over 2 eV, so levels may lie further from one edge or both than is given, and one just inside the true gap may be missed."]}, "run_times": {"this_property": ["Our DFT code, r²SCAN single point (10 atoms, 48 k-points): 8 s on 4 vCPUs (AMD EPYC).", "Our DFT code, HSE06 single point with band energies (10 atoms, 48 k-points, bands at 2 k-points): 8.1 min on 16 vCPUs (AMD EPYC).", "Our DFT code, r²SCAN single point with band energies (10 atoms, 105 k-points, bands at 4 k-points): 11 s on 4 vCPUs (AMD EPYC).", "Our DFT code, r²SCAN DFPT Γ-point phonons, permittivity and Born charges with their ground state (10 atoms, 48 k-points, further k-points of its own for the field's response): 30 s on 16 vCPUs (AMD EPYC).", "pydefect, finite-size charge corrections, 77 runs: 2 to 6 s each on 4 vCPUs, summing to 3.5 min.", "Its runs, timed or not, include those on the perfect crystal, and the semilocal search for the defect's structures."]}}